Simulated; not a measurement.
{"formula": "Hg2CdTe2Se", "space_group": "Cmc2_1", "property": "lattice thermal conductivity", "of": {"temperature_K": 600}, "method": {"name": "the phonons' Boltzmann equation with three-phonon, four-phonon and isotope scattering but none by electrons, and wave-like tunnelling between branches, on forces from r²SCAN+rVV10", "program": "The DFT code, phono3py 4.13 and FourPhonon 1.3, with our own scripts for the force constants", "known_error": "In our tests near 300 K, some in PBEsol, crystals that were too anharmonic for this method or had imaginary modes came out at 0.3 to 4 times the measured value."}, "notes": ["Hg and Cd are ordered here on sites with like surroundings, over which a real sample may mix them at random. The conductivity is the ordered model's. Scattering by disorder is left out, so the disordered alloy's may be several times lower, above all where it mixes unlike masses.", "The supercells' electrons are smeared by 0.2 eV, which weakens any anomaly that comes from the Fermi surface.", "Wavevectors q are in the reciprocal axes of the conventional cell.", "The values leave out spin–orbit coupling."], "caution": "Some of these results are doubtful; see the notes after them.", "values": {"conductivity_W_per_m_K": null}, "structure": {"cell": {"a": 13.534, "b": 7.8, "c": 7.412}, "sites": [["Hg", "8b", 0.162, 0.1741, 0], ["Cd", "4a", 0, 0.3512, 0.4734], ["Te", "8b", 0.1625, 0.1696, 0.6183], ["Se", "4a", 0, 0.3384, 0.1166]], "relaxed_in": "r²SCAN+rVV10", "starting_structure": "a calculated one from the Alexandria database"}, "ground_state": {"method": "r²SCAN+rVV10", "program": "dft", "energy_above_hull_meV_per_atom": 36, "magnetic_order": "none"}, "notes_on_the_results": {"notes": ["The conductivity isn't settled, since in displacements as large as thermal motion's at 600 K the cubic forces are 37.2% of the harmonic ones, and we trust force constants of the lattice at rest only up to 30%. The fitted force constants give no imaginary phonon.", "Its phonons' widths are on average 23.9% of their frequencies, counting none as over 100%, where we trust this perturbation theory only up to 8%. Without four-phonon scattering, whose calculated rates are unsure once they are so high, the mean width would be 8.1%. The solution itself came to 0.27 W/(m K), as a mean over directions. That and the figures below may be far off, and count as no values. In our tests, crystals that were too anharmonic mostly came out at 0.4 to 0.9 times their measured conductivities, but CuI at 4 times. The force constants were fitted to the forces in 118 randomly displaced supercells, without the long-range forces of Born charges, which need a gap.", "By direction, the solution came to 0.26 W/(m K) along a, 0.25 along b and 0.29 along c.", "In r²SCAN+rVV10 the crystal has no gap, or one of under 0.1 eV. Heat that electrons carry, which is most of a good metal's, is left out, and so is their scattering of phonons. In our test, InAs, InSb and black phosphorus, whose calculated gaps are under 0.1 eV, came within 13% of their measured conductivities. Cu, TiC and θ-TaN came within 15% of the lattice's part in published calculations that have that scattering, but W was 4 times as high. Al was about 2 to 3.5 times as high as published even without it. TiN, HfN, TaC and NbC, which were checked for their high values, were 4 to 9 times as high as published lattice parts.", "The heat capacity is 1.26 MJ/(m³ K). In displacements as large as classical thermal motion's, the cubic forces are 37% of the harmonic ones. The strongest bonds set that figure, which says little of a loosely held atom. Over all the modes, most of which carry little heat, the phonons' widths are on average 23.9% of their frequencies, and would be 8.1% without four-phonon scattering. Four-phonon collisions make 51% of the scattering of those that carry the heat.", "Half of the heat is carried by phonons below 26 cm⁻¹, and nine tenths below 74, in a spectrum that reaches 187. Half is carried by free paths of over 2.7 nm, in modes that hold 0.89% of the heat capacity. Half is carried by phonons that are faster than 1.2 km/s, and half by those that live longer than 1.3 ps. These medians follow whichever modes still carry the heat, so more scattering can raise them.", "By frequency, in steps of 10 cm⁻¹ from zero, the shares of the heat are 25, 22, 6, 4, 5, 11, 12, 10 and 3%, with 2% above 90. By branch, counted from the lowest at each wavevector, the first 6 carry 21, 23, 1, 2, 1 and 1%, and the other 30 together 50%.", "These are the 8 modes with the largest shares of the heat on this mesh of 810 wavevectors, each with its number of equivalent wavevectors, its frequency, speed and lifetime, and their joint share: branch 2 at q = (1/5, 0, 0), ×2, 6 cm⁻¹, 1.3 km/s, 57 ps, 3.7%; branch 2 at q = (0, 0, 1/9), ×2, 6 cm⁻¹, 1.1 km/s, 64 ps, 3.3%; branch 1 at q = (0, 0, 1/9), ×2, 6 cm⁻¹, 1.1 km/s, 59 ps, 2.9%; branch 1 at q = (1/5, 0, 1/9), ×4, 9 cm⁻¹, 1.2 km/s, 26 ps, 2.5%; branch 1 at q = (0, 1/9, 0), ×2, 6 cm⁻¹, 1.1 km/s, 48 ps, 2.4%; branch 1 at q = (1/5, 0, 0), ×2, 5 cm⁻¹, 1.1 km/s, 45 ps, 2.2%; branch 2 at q = (1/5, 0, 1/9), ×4, 11 cm⁻¹, 1.4 km/s, 16 ps, 2.1%; branch 1 at q = (0, 1/9, 1/9), ×4, 8 cm⁻¹, 1.1 km/s, 25 ps, 2.0%. The modes nearest Γ also stand for the longer waves that the mesh misses, so their shares, and those of the lowest frequencies, depend on the mesh. The four-phonon rates are sampled at random, so the lifetime and share of a mode that is scattered mostly that way can be far off.", "It would be 115% higher without four-phonon scattering, the same with one isotope of each element, and the same by relaxation times, which treat every collision as resisting the flow. The rise without four-phonon scattering is more than those collisions' share suggests, partly since it rests on modes with little other scattering, which are sampled coarsely. Tunnelling between modes gives 54% of it, or 0.14 W/(m K), which is left out of the shares of the heat above. Our own correction for the longest sound waves, which phono3py's mesh samples poorly, gives 6% of the conductivity. In grains of 100 nm, whose walls scatter every phonon, it is 0.25 W/(m K), or 93% as much. Of the heat in those grains, tunnelling aside, half is carried below 38 cm⁻¹ and nine tenths below 76, and the lowest three branches carry 39%. With the bulk crystal's tunnelling, the conductivity within such a grain is 0.25 W/(m K) along a, 0.24 along b and 0.27 along c. Tunnelling isn't calculated again for the mean values without four-phonon scattering, with one isotope of each element and in grains, but is held at 0.14 W/(m K).", "By the fitted force constants, the lowest optical mode at Γ is 16 cm⁻¹, moving the atoms mostly along b, with 71% of its kinetic energy on Hg and 24% on Te; and the lowest mode of the waves that double the cell, at q = (0, 0, 1/2), is 14 cm⁻¹, with 75% of its kinetic energy on Hg and 24% on Te. Under 40 cm⁻¹ the fit can be off by tens of cm⁻¹, and can hide a weak instability.", "At 600 K its phonons are strongly damped. Heat then also shifts their frequencies, which is left out, and can change the value by a third or more.", "A separate calculation of its harmonic spectrum, by frozen waves, found no imaginary mode at its own wavevectors.", "The remaining notes are on the crystal's structure and ground state.", "The ground state's bands, in r²SCAN+rVV10, touch or overlap only slightly, and that functional can close a real gap."]}, "run_times": {"this_property": ["Drawing of randomly displaced supercells: 1 s on 4 vCPUs (AMD EPYC).", "r²SCAN+rVV10 single point, 122 runs: from 25 s (36 atoms, 16 k-points) to 2.1 min (60 atoms, 36 k-points) on 16 vCPUs, summing to 2.3 h.", "phono3py and FourPhonon, phonon Boltzmann transport with three-phonon scattering and randomly sampled four-phonon processes, after a fit of force constants to given forces (12 atoms, 810 three-phonon q-points): 3.8 min on 16 vCPUs (Intel Xeon).", "Together these used 38 vCPU-hours."]}}